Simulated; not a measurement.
{"material": "amorphous SiO₂/largely crystalline HfO₂ with an oxide layer of 50% Ga and 50% Sn", "family": "dipole layers between amorphous silica and largely crystalline hafnia", "design": {"dopant": "Sn", "codopant": "Ga", "share": 50}, "added_cations_1e14_per_cm2": {"Ga": 3.63, "Sn": 3.63}, "method": "Learned potentials made this structure. NEP89 quenched the two films, and PET-MAD relaxed them, and then, with every mass set to 25 u, melted the middle of the stack at 5000 K, held it at 3200 K for 4.5 ps, cooled it to 1400 K in 9 ps and then to 100 K, and relaxed it. r²SCAN at 500 eV (PAW, Γ point, dipole correction) then relaxed it for up to 12 steps, towards 0.12 eV/Å. Atoms tagged 0 stayed where the potentials put them, and those tagged 2 moved as one body. The undoped stacks' and crystalline oxides' values were calculated beforehand in the DFT code, with the same PAW files. A threshold shift is the vacuum step of a blank, which is the same stack with a layer of HfO₂, less this stack's.", "check_against_measurements": "This method missed its check: for six elements, differences between mean shifts were 0.32 V off, where 0.25 was allowed and predicting no change gives 0.44. That supports a large change's direction, and not its size. The other quantities are unchecked. No measured shift was compared for Ga. No measured shift was compared for Sn.", "limits": "There is no silicon channel, gate metal or fixed charge, and the layer was put at the interface by hand. The potentials have no explicit long-range electrostatics. PET-MAD's energies favour large dipoles more than r²SCAN's do, so it probably exaggerates differences between layers. The slab's free faces can set its gap. The melt's height is fixed by an assumed volume for each oxide, which the added thickness mostly repeats.", "note": "This is one small glass. Its step scatters from glass to glass by 0.6 to 1.2 V, depending on the layer, so only the mean of many is a prediction. A state's shares are as the DFT code divides it among the atoms, and another division would give other shares.", "zero_of_the_shifts": "The blank only adds HfO₂ to HfO₂, which should shift nothing, yet its vacuum step lies 0.26 ± 0.05 V from that of the stack with no layer, for an unknown cause. So the zero of these shifts is unsure by about that much, and those from the blank were mostly more negative than the measured ones.", "threshold_shift_of_all_cells_V": {"mean": 0.035, "standard_error": 0.071, "cells": 122, "mean_from_the_stack_with_no_layer": 0.296}, "r2SCAN": {"vacuum_step_hafnia_less_silica_eV": -2.114, "slab_gap_eV": 3.674, "highest_filled_state_shares": {"O": 0.96, "Si": 0.02, "Hf": 0.0, "Sn": 0.0, "Ga": 0.01}, "lowest_empty_state_shares": {"O": 0.59, "Si": 0.01, "Hf": 0.12, "Sn": 0.24, "Ga": 0.05}, "threshold_shift_V": 0.726, "largest_force_left_eV_per_angstrom": 0.047, "dopants": {"Ga": {"effective_coordination_number": 3.96, "oxygen_bond_angstrom": 1.868, "share_of_its_oxygens_on_Si": 0.57, "share_of_its_oxygens_on_Hf": 0.43}, "Sn": {"effective_coordination_number": 4.59, "oxygen_bond_angstrom": 1.996, "share_of_its_oxygens_on_Si": 0.21, "share_of_its_oxygens_on_Hf": 0.79}}, "Si_O_Si_bridges": 43, "oxygens_on_one_Si": 12, "O_O_bonds": 0}, "structure_from_the_learned_potentials": {"cell_angstrom": [10.5, 10.5, 29.0], "elements": "O O O Si O O Si Si O O O O O O Si O O Si Si O O O Si O O Si Si Si Si O O O Si Si O O O O O O O O O Si O Si O O O O O O Si Si Si O Si O Si O Si O O Si O Si Si O O O O O O O Hf O O O Hf O O O Hf O O O O Hf Hf Hf O Hf Hf Hf O Hf Hf O Hf O Hf Hf O O O Hf Hf O O O O O Hf O O O Hf O O O Hf Hf O Hf O Hf Hf O O O O O O O O O Hf O O O O O O O O Sn Ga Ga O O O O O Sn O O O O O Sn O Sn O Ga O Ga", "tags": "0010101110110011100001100000111101010111100011001100110001111111000011002121222112111212221121211121112122122111121222122221211111122211222212121111111111111111111111", "positions_angstrom": [[1.993, 1.491, 8.872], [4.124, 2.274, 7.475], [10.062, 8.998, 12.554], [9.264, 4.665, 5.951], [8.797, 8.916, 10.031], [5.684, 2.677, 5.444], [4.973, 9.021, 9.221], [3.838, 4.53, 10.898], [8.189, 0.934, 10.184], [8.797, 4.752, 7.505], [7.186, 6.778, 10.165], [0.526, 6.66, 12.1], [2.145, 7.383, 7.935], [10.11, 0.345, 8.627], [5.918, 6.175, 9.347], [7.662, 8.028, 12.294], [3.54, 3.43, 9.751], [0.971, 0.713, 7.864], [4.201, 2.12, 5.869], [4.209, 0.537, 5.507], [8.827, 8.846, 5.96], [4.623, 3.881, 12.129], [8.714, 10.31, 9.196], [0.707, 1.694, 6.582], [6.186, 9.282, 5.94], [2.077, 8.446, 6.702], [9.853, 7.606, 6.27], [4.667, 9.713, 6.328], [7.539, 3.875, 16.18], [8.948, 7.325, 14.223], [8.693, 2.397, 12.243], [6.515, 4.845, 8.634], [0.854, 7.152, 8.9], [8.92, 3.805, 11.505], [7.365, 2.613, 7.574], [4.697, 5.747, 10.311], [4.688, 10.034, 7.916], [3.811, 9.221, 10.344], [2.116, 8.879, 12.273], [0.837, 8.254, 10.104], [7.342, 3.622, 17.802], [10.065, 7.369, 7.896], [2.804, 2.816, 5.296], [7.881, 3.848, 8.492], [6.219, 1.558, 11.656], [7.768, 1.173, 11.721], [1.689, 9.894, 7.307], [1.978, 3.761, 7.573], [8.037, 4.912, 12.228], [5.263, 7.503, 8.594], [3.549, 8.567, 6.027], [7.71, 10.076, 7.964], [3.588, 9.486, 11.97], [0.934, 5.384, 11.202], [2.926, 2.761, 8.442], [8.186, 3.61, 5.277], [1.425, 3.113, 6.188], [6.284, 9.269, 10.184], [8.599, 9.074, 13.456], [7.979, 10.437, 12.686], [7.466, 8.277, 10.676], [0.002, 4.134, 11.564], [7.861, 2.434, 15.503], [0.727, 8.247, 11.749], [9.304, 6.249, 5.534], [7.235, 2.443, 5.952], [7.643, 9.903, 6.353], [7.726, 0.898, 5.661], [8.519, 3.631, 9.925], [0.798, 5.705, 9.604], [0.268, 4.088, 5.617], [0.856, 7.983, 5.719], [8.338, 4.76, 23.67], [9.113, 8.298, 19.86], [1.793, 3.007, 23.294], [1.831, 6.978, 17.894], [8.335, 1.26, 23.666], [0.322, 10.008, 21.909], [9.708, 8.257, 22.195], [4.163, 1.157, 20.081], [4.147, 6.251, 17.877], [0.32, 3.009, 21.907], [5.197, 8.182, 18.038], [3.902, 9.939, 18.1], [9.426, 4.715, 20.154], [3.045, 10.015, 21.711], [4.242, 8.103, 19.921], [1.794, 10.008, 23.296], [1.794, 6.506, 23.29], [7.045, 6.508, 23.298], [4.596, 2.912, 18.243], [2.938, 3.021, 19.492], [4.46, 8.26, 22.192], [2.613, 9.981, 19.651], [3.088, 8.26, 23.662], [8.191, 10.272, 19.505], [8.18, 6.267, 19.634], [0.934, 9.877, 18.327], [7.041, 3.007, 23.295], [0.876, 0.901, 16.155], [8.3, 3.076, 19.559], [2.844, 6.827, 16.04], [0.645, 1.259, 23.722], [1.726, 1.337, 19.638], [3.088, 4.757, 23.66], [9.708, 1.258, 22.195], [0.413, 1.404, 18.02], [5.897, 8.262, 23.723], [5.57, 3.007, 21.904], [6.483, 9.503, 18.848], [9.51, 1.301, 20.001], [4.196, 4.786, 20.019], [7.792, 0.474, 15.828], [3.047, 6.51, 21.706], [1.681, 4.808, 19.503], [5.572, 6.51, 21.908], [4.455, 1.257, 22.195], [0.647, 4.761, 23.72], [10.084, 8.179, 16.595], [8.296, 10.008, 21.711], [7.043, 10.008, 23.294], [9.706, 4.758, 22.195], [8.338, 8.258, 23.668], [5.596, 4.745, 18.316], [0.647, 8.255, 23.721], [2.895, 6.479, 19.611], [0.231, 8.026, 18.541], [6.891, 4.682, 19.912], [1.993, 8.348, 15.123], [8.85, 0.27, 17.59], [6.659, 6.736, 18.364], [8.295, 6.508, 21.712], [0.322, 6.507, 21.901], [5.896, 4.758, 23.719], [9.758, 3.114, 18.061], [1.622, 8.158, 20.08], [4.459, 4.758, 22.19], [5.894, 1.257, 23.721], [3.041, 3.004, 21.707], [3.087, 1.26, 23.67], [6.97, 1.453, 19.529], [8.292, 3.012, 21.71], [6.046, 0.529, 16.647], [5.574, 10.009, 21.902], [3.475, 5.496, 14.852], [5.332, 0.959, 18.418], [5.583, 8.165, 14.366], [7.733, 6.325, 13.226], [1.785, 3.006, 17.75], [7.145, 9.178, 14.659], [6.032, 4.598, 16.141], [6.04, 6.32, 13.939], [4.695, 7.977, 16.033], [4.735, 2.017, 12.782], [0.825, 5.597, 16.027], [9.368, 10.034, 14.695], [8.608, 4.997, 15.754], [4.684, 8.804, 12.928], [9.658, 6.21, 18.194], [0.592, 9.598, 15.539], [5.064, 2.849, 14.489], [0.538, 4.662, 17.808], [2.461, 5.057, 11.516], [9.69, 6.502, 15.724], [3.486, 0.601, 12.303], [5.051, 4.71, 14.504]]}, "structure_after_r2SCAN": {"cell_angstrom": [10.5, 10.5, 29.0], "elements": "O O O Si O O Si Si O O O O O O Si O O Si Si O O O Si O O Si Si Si Si O O O Si Si O O O O O O O O O Si O Si O O O O O O Si Si Si O Si O Si O Si O O Si O Si Si O O O O O O O Hf O O O Hf O O O Hf O O O O Hf Hf Hf O Hf Hf Hf O Hf Hf O Hf O Hf Hf O O O Hf Hf O O O O O Hf O O O Hf O O O Hf Hf O Hf O Hf Hf O O O O O O O O O Hf O O O O O O O O Sn Ga Ga O O O O O Sn O O O O O Sn O Sn O Ga O Ga", "tags": "0010101110110011100001100000111101010111100011001100110001111111000011002121222112111212221121211121112122122111121222122221211111122211222212121111111111111111111111", "positions_angstrom": [[1.993, 1.491, 8.872], [4.124, 2.274, 7.475], [9.99, 8.982, 12.473], [9.264, 4.665, 5.951], [8.787, 8.855, 9.97], [5.684, 2.677, 5.444], [4.948, 8.967, 9.174], [3.841, 4.526, 10.905], [8.224, 0.836, 10.247], [8.797, 4.752, 7.505], [7.191, 6.738, 10.099], [0.518, 6.655, 12.081], [2.145, 7.383, 7.935], [10.11, 0.345, 8.627], [5.906, 6.14, 9.312], [7.615, 8.004, 12.215], [3.54, 3.417, 9.769], [0.971, 0.713, 7.864], [4.201, 2.12, 5.869], [4.209, 0.537, 5.507], [8.827, 8.846, 5.96], [4.604, 3.855, 12.159], [8.728, 10.279, 9.185], [0.707, 1.694, 6.582], [6.186, 9.282, 5.94], [2.077, 8.446, 6.702], [9.853, 7.606, 6.27], [4.667, 9.713, 6.328], [7.503, 3.709, 15.962], [8.931, 7.2, 14.088], [8.762, 2.346, 12.234], [6.501, 4.803, 8.626], [0.854, 7.152, 8.9], [8.957, 3.743, 11.466], [7.365, 2.613, 7.574], [4.724, 5.728, 10.329], [4.688, 10.034, 7.916], [3.759, 9.09, 10.272], [2.057, 8.902, 12.245], [0.821, 8.263, 10.082], [7.334, 3.428, 17.584], [10.065, 7.369, 7.896], [2.804, 2.816, 5.296], [7.881, 3.848, 8.492], [6.261, 1.609, 11.597], [7.787, 1.146, 11.757], [1.689, 9.894, 7.307], [1.978, 3.761, 7.573], [8.013, 4.835, 12.134], [5.25, 7.455, 8.544], [3.549, 8.567, 6.027], [7.71, 10.076, 7.964], [3.543, 9.429, 11.874], [0.942, 5.377, 11.192], [2.926, 2.761, 8.442], [8.186, 3.61, 5.277], [1.425, 3.113, 6.188], [6.247, 9.227, 10.147], [8.541, 8.967, 13.398], [7.89, 10.454, 12.82], [7.445, 8.24, 10.594], [0.026, 4.116, 11.552], [7.816, 2.28, 15.273], [0.689, 8.239, 11.712], [9.304, 6.249, 5.534], [7.235, 2.443, 5.952], [7.643, 9.903, 6.353], [7.726, 0.898, 5.661], [8.561, 3.56, 9.891], [0.805, 5.704, 9.6], [0.268, 4.088, 5.617], [0.856, 7.983, 5.719], [8.294, 4.481, 23.462], [9.062, 8.027, 19.664], [1.75, 2.729, 23.086], [1.809, 6.729, 17.711], [8.292, 0.982, 23.458], [0.279, 9.73, 21.701], [9.665, 7.979, 21.987], [4.13, 0.893, 19.876], [4.114, 5.996, 17.674], [0.277, 2.731, 21.699], [5.171, 7.928, 17.846], [3.854, 9.683, 17.912], [9.385, 4.436, 19.948], [3.002, 9.736, 21.503], [4.22, 7.841, 19.724], [1.751, 9.73, 23.088], [1.751, 6.228, 23.082], [7.002, 6.229, 23.09], [4.57, 2.666, 18.044], [2.91, 2.771, 19.277], [4.417, 7.981, 21.984], [2.567, 9.716, 19.455], [3.045, 7.982, 23.454], [8.176, 10.018, 19.265], [8.141, 5.995, 19.434], [0.844, 9.622, 18.207], [6.998, 2.729, 23.087], [0.974, 0.62, 16.007], [8.257, 2.811, 19.342], [2.801, 6.568, 15.854], [0.602, 0.98, 23.514], [1.706, 1.089, 19.427], [3.045, 4.479, 23.452], [9.665, 0.98, 21.987], [0.393, 1.149, 17.816], [5.854, 7.983, 23.514], [5.527, 2.728, 21.696], [6.471, 9.256, 18.594], [9.472, 1.041, 19.806], [4.16, 4.525, 19.819], [7.728, 0.326, 15.606], [3.004, 6.231, 21.498], [1.642, 4.556, 19.295], [5.529, 6.231, 21.7], [4.412, 0.979, 21.987], [0.604, 4.482, 23.512], [10.096, 7.941, 16.443], [8.253, 9.73, 21.503], [7.0, 9.73, 23.086], [9.663, 4.48, 21.987], [8.295, 7.98, 23.46], [5.57, 4.51, 18.098], [0.604, 7.977, 23.513], [2.874, 6.212, 19.408], [0.207, 7.748, 18.384], [6.851, 4.408, 19.711], [1.932, 8.06, 14.91], [8.809, 0.109, 17.379], [6.62, 6.483, 18.187], [8.252, 6.23, 21.504], [0.279, 6.229, 21.692], [5.853, 4.48, 23.511], [9.731, 2.853, 17.851], [1.595, 7.88, 19.904], [4.416, 4.479, 21.982], [5.851, 0.979, 23.513], [2.998, 2.725, 21.499], [3.044, 0.981, 23.462], [6.932, 1.186, 19.324], [8.249, 2.733, 21.502], [5.99, 0.359, 16.441], [5.531, 9.731, 21.694], [3.432, 5.264, 14.661], [5.288, 0.712, 18.212], [5.522, 8.017, 14.23], [7.684, 6.254, 13.098], [1.76, 2.768, 17.547], [7.099, 8.976, 14.585], [6.005, 4.444, 15.939], [5.979, 6.203, 13.762], [4.625, 7.763, 15.867], [4.715, 1.918, 12.681], [0.797, 5.347, 15.839], [9.346, 9.842, 14.658], [8.575, 4.829, 15.549], [4.633, 8.772, 12.852], [9.633, 5.945, 18.008], [0.592, 9.349, 15.368], [5.017, 2.66, 14.415], [0.498, 4.402, 17.6], [2.475, 5.083, 11.515], [9.685, 6.298, 15.533], [3.479, 0.558, 12.098], [5.017, 4.535, 14.264]]}, "run_times": ["melt and quench of 2 cells with the learned potential PET-MAD, 64 runs (166 atoms): 2,485 to 5,979 s each on 4 vCPUs (AMD EPYC, Intel Xeon).", "r²SCAN relaxation, 128 runs (166 atoms): 150 to 1,558 s each on 16 vCPUs (AMD EPYC, Intel Xeon).", "HSE06 single point, 4 runs (166 atoms): 434 to 637 s each on 16 vCPUs (AMD EPYC)."]}